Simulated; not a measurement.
{"formula": "K2BaPu3O12", "space_group": "P-1", "property": "magnetic ground state among collinear orders", "method": {"name": "r²SCAN+U (U = 1 eV on Pu)", "program": "dft", "known_error": "Our tests don't give its error for the magnetic order of a compound of Np or Pu, and it can choose the wrong order, or give one to a crystal that really has none."}, "notes": ["The moments are spins alone, and a site's is that within a sphere whose radius is about 0.4 of its atom's shortest bond.", "A label such as Pu2 counts that element's sites, in the structure's order.", "The values with spin–orbit coupling rest on a further run, with no atom moved and the spins started along c. All the others leave it out. A small change in an actinide's spin doesn't show that the coupling matters little.", "The crystal's structure is within 0.1 Å of space group C2/m.", "The moments on plutonium are the spins alone, without the orbital moment, which opposes the spin and is usually as large or larger. The real moments on plutonium, and their order, may be quite different, or they may vanish.", "With spin–orbit coupling a gap in r²SCAN+U is usually too narrow, so it needn't be nearer the real one than the gap without.", "With a U, an order of the f orbitals can distort a crystal far more than it really does."], "caution": "Some of these results are doubtful; see the notes after them.", "values": {"magnetic_order": "ferrimagnetic", "kind_of_order_is_decided_in_this_method": false, "net_moment_μB_per_formula_unit": 2.0, "magnetisation_T": 0.074, "site_moments_μB": {"Pu2": 1.13, "Pu3": -1.05, "Pu1": 1.69, "O5": 0.06, "O1": -0.1, "O2": -0.1, "O3": -0.06, "O6": 0.05}, "with_spin_orbit": {"sizes_of_spin_moments_μB": {"Pu": {"from": 1.0, "to": 1.55}}, "net_spin_moment_μB_per_formula_unit": 1.87}, "without_it_on_the_same_k_points": {"sizes_of_spin_moments_μB": {"Pu": {"from": 1.05, "to": 1.69}}, "net_spin_moment_μB_per_formula_unit": 2.0}, "list_of_orders": [{"order": "spins opposed in all of the Pu1–Pu3 pairs at 3.97 Å, none of the Pu1–Pu2 pairs at 3.98 Å, all of the Pu2–Pu3 pairs at 4.05 Å, none at 5.98 Å and all of the Pu1–Pu2 pairs at 6.23 Å", "energy_meV_per_magnetic_atom": -6.7}, {"order": "the ground state's order (spins opposed in all of the Pu1–Pu3 pairs at 3.97 Å, none of the Pu1–Pu2 pairs at 3.98 Å, all of the Pu2–Pu3 pairs at 4.05 Å, all at 5.98 Å and none of the Pu1–Pu2 pairs at 6.23 Å)", "energy_meV_per_magnetic_atom": -5.7}, {"order": "spins opposed in half of the Pu1–Pu3 pairs at 3.97 Å, none of the Pu1–Pu2 pairs at 3.98 Å, half of the Pu2–Pu3 pairs at 4.05 Å, half at 5.98 Å and none of the Pu1–Pu2 pairs at 6.23 Å", "energy_meV_per_magnetic_atom": -2.6}, {"order": "parallel spins", "energy_meV_per_magnetic_atom": 0}]}, "structure": {"cell": {"a": 7.208, "b": 7.227, "c": 7.56, "alpha": 65.09, "beta": 65, "gamma": 68.22}, "sites": [["K", "2i", 0.4165, 0.417, 0.3316], ["Ba", "1a", 0, 0, 0], ["Pu", "1b", 0, 0, 0.5], ["Pu", "1c", 0, 0.5, 0], ["Pu", "1d", 0.5, 0, 0], ["O", "2i", 0.1179, 0.7359, 0.7414], ["O", "2i", 0.1353, 0.1459, 0.526], ["O", "2i", 0.1346, 0.5496, 0.1268], ["O", "2i", 0.2653, 0.2711, 0.8964], ["O", "2i", 0.268, 0.8808, 0.2487], ["O", "2i", 0.4546, 0.8729, 0.8637]], "relaxed_in": "r²SCAN+U (U = 1 eV on Pu)", "starting_structure": "a calculated one from the Alexandria database"}, "ground_state": {"method": "r²SCAN+U", "program": "dft", "energy_above_hull_meV_per_atom": 67}, "notes_on_the_results": {"notes": ["By their coarse meshes of k-points, the list's energies can be several meV off.", "The crystal's relaxation began in space group R-3m with 18 atoms in the primitive cell, and didn't keep that symmetry.", "The magnetic order is undecided, since the lowest states are too close to rank with confidence. One of them has opposed spins and no net moment, and the values are for another. Spins are opposed in all of the Pu1–Pu3 pairs at 3.97 Å and in none of the Pu1–Pu2 pairs at 3.98 Å. The pairs that O bridges at over 140° are Pu–O–Pu at 4.05 Å (142°), all opposed.", "No state is clearly lower than this one, of those found from 21 collinear starts. The list's distances and energies, per Pu, are from rougher runs with fewer k-points, on the structure relaxed from parallel spins. With the full k-points, and relaxed only where that promised a gain, this state lies 5.9 meV per Pu below parallel spins. Relaxing this order promised next to no gain, so its structure is the one to which the parallel start relaxed. The list leaves out further states, from −2.5 up.", "The electrons with a U may settle in several states, and this is the lowest that a search found in this cell. The orbitals with a U have less symmetry than the starting structure, and the atoms were free to follow."]}}